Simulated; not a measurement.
{"formula": "SrMnSbF", "space_group": "P4/nmm", "property": "dielectric response", "method": {"name": "PBEsol+U (U = 3.9 eV on Mn) perturbation theory, at 0 K, in its magnetic order", "program": "dft", "known_error": "In our tests of PBEsol on magnetic insulators, nearly all with a U, the electronic permittivity was typically 17% above the measured one (17 crystals, whose mean errors ran from 5 to 40%), and the static one typically 15% off, mostly too high, and at worst by about 43% (19, many measured at room temperature)."}, "notes": ["The indices and the reflectance, at normal incidence, hold well below the gap and above the vibrations, and the polarisability is by Clausius and Mossotti's relation. A single permittivity is a mean over directions, and the single index and the reflectance follow from the mean electronic permittivity. The principal indices are listed lowest first, and the birefringence is their spread.", "Tensors have x along a and y in the plane of a and b, and a Born tensor is that of the atom at its site's listed position, with a row for each direction of the field.", "The listed frequencies are harmonic, at Γ and transverse, with each degenerate set given once. Stability away from Γ wasn't calculated.", "The values leave out spin–orbit coupling.", "The remaining notes are on the crystal's structure and ground state.", "r²SCAN can choose the wrong magnetic order, or give one to a crystal that really has none."], "caution": "Some of these results are doubtful; see the notes after them.", "values": {"static_permittivity": 15.5, "electronic_permittivity": 7.77, "ionic_permittivity": 7.69, "refractive_index": 2.79, "principal_refractive_indices": [2.36, 2.978, 2.978], "birefringence": 0.618, "reflectance_below_the_gap": 0.223, "electronic_polarisability_Å3_per_formula_unit": 14.6, "static_permittivity_tensor": [[15.1, 0, 0], [0, 15.1, 0], [0, 0, 16.2]], "electronic_permittivity_tensor": [[8.87, 0, 0], [0, 8.87, 0], [0, 0, 5.57]], "born_charges_e": [{"site": "Sr", "mean": 3.02, "tensor": [[2.72, 0, 0], [0, 2.72, 0], [0, 0, 3.62]]}, {"site": "Mn", "mean": 1.04, "tensor": [[1.38, 0, 0], [0, 1.38, 0], [0, 0, 0.37]]}, {"site": "Sb", "mean": -2.17, "tensor": [[-2.59, 0, 0], [0, -2.59, 0], [0, 0, -1.34]]}, {"site": "F", "mean": -1.89, "tensor": [[-1.51, 0, 0], [0, -1.51, 0], [0, 0, -2.65]]}], "infrared_active_frequencies_cm-1": [71, 80, 169, 206, 207, 251], "permittivity_that_each_adds": [1.31, 1.9, 1.21, 1.62, 0.78, 0.85], "other_optical_frequencies_cm-1": [83, 115, 126, 148, 153, 192, 207, 248], "highest_polar_longitudinal_frequency_cm-1": 328}, "structure": {"origin_choice": 2, "cell": {"a": 4.321, "c": 9.477}, "sites": [["Sr", "2c", 0.25, 0.25, 0.3638], ["Mn", "2a", 0.75, 0.25, 0], ["Sb", "2c", 0.25, 0.25, 0.8222], ["F", "2b", 0.75, 0.25, 0.5]], "relaxed_in": "r²SCAN", "starting_structure": "a calculated one from the Materials Project"}, "ground_state": {"method": "r²SCAN", "program": "dft", "energy_above_hull_meV_per_atom": 0, "magnetic_order": "antiferromagnetic"}, "notes_on_the_results": {"notes": ["Perturbation theory here doesn't take r²SCAN with spin, so the crystal was relaxed again in PBEsol+U, with a U of 3.9 eV on Mn. These results are for that crystal, and the structure that is given is the one from which it began. The new cell is the same size, and its gap on the k-mesh is 1.07 eV.", "Of the 7.69 that the ions add to the mean permittivity, 1.90 comes from the vibration at 80 cm⁻¹ (kinetic energy 61% Sr and 28% Sb), 1.62 from that at 206 cm⁻¹ (84% F and 16% Sr) and 1.31 from that at 71 cm⁻¹ (52% Sr, 21% Sb and 17% Mn). The polar vibrations' mean frequency, weighted by what each adds and taken over inverse squares, is 107 cm⁻¹.", "The lowest optical vibration's kinetic energy is 52% Sr, 21% Sb and 17% Mn, and the highest one's 67% F, 14% Mn and 12% Sb.", "With so narrow a gap the electronic permittivity can be far off.", "Whether it has a gap depends on its magnetic state, since it is a metal in at least one other that was tried.", "The structure's symmetry forbids piezoelectricity.", "The remaining notes are on the crystal's structure and ground state.", "Without a U, the gap in r²SCAN of a compound with moments on an open d shell can be several times too narrow."]}, "run_times": {"this_property": ["PBEsol+U single point, 2 runs (8 atoms, spin-polarised): 22 s (64 k-points) and 47 s (216 k-points) on 4 vCPUs.", "PBEsol+U relaxation (8 atoms, 64 k-points, spin-polarised, 6 steps): 53 s on 4 vCPUs (AMD EPYC).", "PBEsol+U single point with band energies, 2 runs (8 atoms, 216 k-points, spin-polarised): 42 s (bands at 12 k-points) and 65 s (bands at 58 k-points) on 4 vCPUs (AMD EPYC).", "PBEsol+U DFPT Γ-point phonons, permittivity and Born charges with their ground state (8 atoms, 128 k-points, 128-point k-mesh for the field's response in a reduced basis, spin-polarised): 5.5 min on 16 vCPUs (Intel Xeon).", "Together these used 1.7 vCPU-hours."]}}